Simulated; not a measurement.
{"formula": "MgNbRhZn", "space_group": "F-43m", "property": "plasma frequency and Fermi velocity", "method": {"name": "r²SCAN", "program": "The DFT code and BoltzTraP2 26.3.1", "known_error": "In our tests on 28 metals, its plasma frequencies missed the measured ones by 13% in the median and were mostly too high, most of all in the magnets Fe and FeSn, at 1.7 and 2.6 times the measured."}, "notes": ["BoltzTraP2 interpolated the bands from 286 irreducible k-points. The sums over the Fermi surface are at 300 K, without spin–orbit coupling. The plasma frequency is Drude's, unscreened. All electrons are taken to have one mean free path λ, which isn't calculated. Correlations that make electrons heavier are left out."], "caution": "Some of these results are doubtful; see the notes after them.", "values": {"plasma_frequency_eV": 0.94, "rms_fermi_velocity_1e5_m_per_s": 2.16, "resistivity_times_mean_free_path_1e-16_ohm_m2": 147}, "structure": {"cell": {"a": 6.295}, "sites": [["Mg", "4a", 0, 0, 0], ["Nb", "4b", 0.5, 0.5, 0.5], ["Rh", "4c", 0.25, 0.25, 0.25], ["Zn", "4d", 0.75, 0.75, 0.75]], "relaxed_in": "r²SCAN", "starting_structure": "a calculated one from the Open Quantum Materials Database"}, "ground_state": {"method": "r²SCAN", "program": "dft", "energy_above_hull_meV_per_atom": 87, "magnetic_order": "none"}, "notes_on_the_results": {"notes": ["On their own k-mesh, these sums have 0.11 states per eV and atom at the Fermi level.", "In this method it has few carriers, whose number rests on a slight overlap of the bands, so these figures are only rough.", "The remaining notes are on the crystal's structure and ground state.", "The ground state's bands, in r²SCAN, touch or overlap only slightly, and that functional can close a real gap."]}, "run_times": {"this_property": ["r²SCAN single point with band energies, 5 runs (4 atoms, 9×9×9 k-mesh): from 6 s (bands at 56 k-points) to 12 s (bands at 286 k-points) on 4 vCPUs (AMD EPYC), summing to 49 s.", "BoltzTraP2, band interpolation and Boltzmann transport, 3 runs (4 atoms): from 3 s (3 bands, 56 irreducible k-points) to 4 s (4 bands, 286 irreducible k-points) on 4 vCPUs (Intel Xeon), summing to 11 s.", "Together these used 4.0 vCPU-minutes."]}}